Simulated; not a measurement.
{"formula": "ScHfMo4", "space_group": "F-43m", "property": "plasma frequency and Fermi velocity", "method": {"name": "r²SCAN", "program": "The DFT code and BoltzTraP2 26.3.1", "known_error": "In our tests on 28 metals, its plasma frequencies missed the measured ones by 13% in the median and were mostly too high, most of all in the magnets Fe and FeSn, at 1.7 and 2.6 times the measured."}, "notes": ["BoltzTraP2 interpolated the bands from 72 irreducible k-points. The sums over the Fermi surface are at 300 K, without spin–orbit coupling. The plasma frequency is Drude's, unscreened. All electrons are taken to have one mean free path λ, which isn't calculated. Correlations that make electrons heavier are left out."], "structure": {"cell": {"a": 7.556}, "sites": [["Sc", "4a", 0, 0, 0], ["Hf", "4c", 0.25, 0.25, 0.25], ["Mo", "16e", 0.6252, 0.6252, 0.6252]], "relaxed_in": "r²SCAN", "starting_structure": "a calculated one from the Alexandria database"}, "values": {"plasma_frequency_eV": 5.01, "rms_fermi_velocity_1e5_m_per_s": 4.72, "resistivity_times_mean_free_path_1e-16_ohm_m2": 10.4}, "ground_state": {"method": "r²SCAN", "program": "dft", "energy_above_hull_meV_per_atom": 11, "magnetic_order": "none"}, "notes_on_the_results": {"notes": ["On their own k-mesh, these sums have 0.77 states per eV and atom at the Fermi level."]}, "run_times": {"this_property": ["r²SCAN single point with band energies, 3 runs (6 atoms, 432 k-points): from 14 s (bands at 35 k-points) to 37 s (bands at 320 k-points) on 4 vCPUs (AMD EPYC), summing to 69 s.", "BoltzTraP2, band interpolation and Boltzmann transport, 2 runs (6 atoms, 8 bands): 12 s (35 irreducible k-points) and 13 s (72 irreducible k-points) on 4 vCPUs (AMD EPYC).", "Together these used 6.3 vCPU-minutes."]}}